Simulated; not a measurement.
{"formula": "Y", "space_group": "P6_3/mmc", "property": "sound speeds, the Debye temperature, and rough estimates of the thermal conductivity", "method": {"name": "Christoffel's equation for sound, starting from the crystal as relaxed in r²SCAN+D4", "program": "dft", "run_in": "r²SCAN+D4", "by_quantity": ["Debye temperature, longitudinal speed of sound, transverse speed of sound: r²SCAN+D4, from the elastic constants"], "in_general": "The elastic constants, from strained cells in the ground state's own method, give the speeds and the Debye temperature. Cahill's model gives the conductivity of a glass, and Slack's formula a rough one for the crystal, with no scattering calculated and the anharmonicity guessed from Poisson's ratio. In our test on 51 measured crystals, with r²SCAN's elastic constants, Slack's was typically off by a factor of 2.6, either way. The ground state's own program gives the stresses. Our own scripts fit the elastic constants to them, and apply the published formulas."}, "structure": {"cell": {"a": 3.631, "c": 5.861}, "sites": [["Y", "2c", "1/3", "2/3", 0.25]], "relaxed_in": "r²SCAN+D4", "starting_structure": "a measured one from the Crystallography Open Database"}, "values": {"longitudinal_sound_speed_of_a_polycrystal_in_km/s": 4.26, "shear_sound_speed_of_a_polycrystal_in_km/s": 2.55, "Debye_mean_of_the_sound_speeds_in_km/s": 2.82, "highest_sound_speed_in_any_direction_in_km/s": 4.35, "lowest_sound_speed_in_any_direction_in_km/s": 2.48, "acoustic_impedance_of_a_polycrystal_in_MRayl": 18.8, "Debye_temperature_from_the_elastic_constants_in_K": 261, "least_lattice_thermal_conductivity_at_300_K_by_Cahill's_model_in_W/(m_K)": 0.48, "lattice_thermal_conductivity_at_300_K_by_Slack's_formula_in_W/(m_K)": null}, "notes_on_the_results": {"notes": ["Sound, from the elastic constants by the DFT code's r²SCAN+D4: in a polycrystal 4.26 km/s lengthwise and 2.55 in shear, from a bulk modulus of 41.8 GPa, a shear modulus of 28.7 GPa and a density of 4.41 g/cm³. Its acoustic impedance is 18.8 MRayl.", "The three waves' speeds in km/s are 4.35, 2.50 and 2.48 along a; 4.32, 2.50 and 2.50 along c. Over all directions they range from 2.48 to 4.35.", "Debye temperature: 261 K, from a mean speed of 2.82 km/s, which is over the single crystal's directions and weights the slowest waves most.", "Cahill's model gives 0.48 W/(m K) at 300 K for the conductivity that its lattice would have as a glass, which is roughly the least that it could have.", "In r²SCAN+D4 it is a metal, whose electrons carry and scatter heat, so Slack's estimate is left out.", "A scan of these strained cells with the program dftd4 found no sharp step in D4."]}, "run_times": {"this_calculation": ["r²SCAN+D4 relaxation in a fixed cell for the elastic constants, 5 runs (2 atoms, 7,406 k-points, spin-polarised): from 10 s (1 step) to 2.0 min (4 steps) on 16 vCPUs (AMD EPYC), summing to 3.9 min.", "dftd4, D4 dispersion coefficients under strain (2 atoms): 1 s on 4 vCPUs (Intel Xeon).", "Together these used 62 vCPU-minutes."]}}